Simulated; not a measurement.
{"formula": "LaFeCoAs2", "space_group": "I-4m2", "property": "orbital make-up of the electronic states", "method": {"name": "r²SCAN, with Löwdin's projections of the states", "program": "our DFT code", "known_error": "In our tests on 61 crystals, our DFT code and VASP agreed within 0.05 eV on a centre and 1 point on a share nine times in ten, but another choice of orbitals often changes a share by 10 to 60% of itself, and typically moves a centre by 0.1 eV, or by 0.3 for an early metal's d and 0.7 for a metal's p."}, "notes": ["Our DFT code projects the states on free atoms' orbitals, made orthogonal by Löwdin's method, and our own script averages over energy, so counts and shares are approximate.", "A shell's centre is the mean energy of the middle 80% of its filled states, over all its element's atoms, and its marks are the means around their 10% and 90% points. Its count includes its share of the bonds, so a formally empty shell has one too.", "Energies are from the Fermi level, and states are counted down to −12 eV, or −17 for La 5d, As 4s and As 4p. A shell may have gaps between its marks, so its centre is a mean and needn't be a level. Weight in a distant band can pull a mark far out, and the centre too.", "Densities of states are of both spins, and are converged to about 5%, except beside narrow peaks and in dips. Those at the Fermi level are averaged over about 0.1 eV, so beside a steep edge they take in its tail.", "The rest of the states lies in shells that aren't named, such as most elements' outer s, or in no orbital, as between the atoms. Most metals' empty p shells aren't projected on, so their neighbours' counts and shares take in part of that weight.", "The d shell of La is wide enough to take in part of the neighbours' states, so its weight in the filled states and at the Fermi level can be too high.", "The f shell of La is empty in the free atom, so its count is mixed in from other states, and its weight in the filled states and at the Fermi level depends much on the projection.", "The remaining notes are on the crystal's structure and ground state.", "r²SCAN puts the magnetic metals Cr, Fe and Co too low in energy beside many of their compounds, so one that has been made can seem unstable, most of all where that element is among its competing phases.", "r²SCAN can give a metal moments that are too large, or that the real one lacks, and can choose the wrong order."], "structure": {"cell": {"a": 3.971, "c": 11.608}, "sites": [["La", "2a", 0, 0, 0], ["Fe", "2c", 0, 0.5, 0.25], ["Co", "2d", 0, 0.5, 0.75], ["As", "4e", 0, 0, 0.3609]], "relaxed_in": "r²SCAN", "starting_structure": "a calculated one from the Alexandria database"}, "values": {"filled_shells": {"La 5d": {"electrons_per_atom": 2.2, "centre_eV": null, "lower_mark_eV": null, "upper_mark_eV": -0.4}, "La 4f": {"electrons_per_atom": 0.2, "centre_eV": -1.9, "lower_mark_eV": -5.1, "upper_mark_eV": -0.2}, "Fe 3d": {"electrons_per_atom": 6.8, "centre_eV": -2.74, "lower_mark_eV": -4.7, "upper_mark_eV": -0.7}, "Co 3d": {"electrons_per_atom": 7.9, "centre_eV": -2.35, "lower_mark_eV": -4.4, "upper_mark_eV": -0.7}, "As 4s": {"electrons_per_atom": 1.6, "centre_eV": -11.92, "lower_mark_eV": -12.6, "upper_mark_eV": -8.4}, "As 4p": {"electrons_per_atom": 3.8, "centre_eV": -4.1, "lower_mark_eV": -5.9, "upper_mark_eV": -1.6}}, "states_at_the_fermi_level_per_eV_per_atom": 0.48, "mean_states_per_eV_per_atom_in_ranges_from_the_fermi_level": {"−1.5 to 0 eV": 0.78, "−0.3 to 0 eV": 0.62, "0 to 0.3 eV": 0.6, "0 to 1.5 eV": 0.82}, "shares_at_the_fermi_level_percent": {"Fe 3d": 29, "Co 3d": 28, "La 5d": 17, "As 4p": 13, "La 4f": 5, "As 4s": 1, "the rest": 6}, "states_at_the_fermi_level_per_eV_per_atom_of_its_element": {"La 5d": 0.39, "La 4f": 0.11, "Fe 3d": 0.7, "Co 3d": 0.68, "As 4s": 0.017, "As 4p": 0.16}}, "ground_state": {"method": "r²SCAN", "program": "our DFT code", "energy_above_hull_meV_per_atom": 170, "magnetic_order": "antiferromagnetic"}, "notes_on_the_results": {"notes": ["Part of La 5d lies far down, among the s bands, which pull its lower mark down to −9.2 eV, and can pull its centre too, which comes out at −2.97 eV, so neither is given as a value.", "Within 1.5 eV of the Fermi level the density of states, per eV and atom and averaged over about 0.1 eV, is highest (1.47) at the lower end of that range. Within 1.5 eV of the Fermi level it is lowest (0.35) at −0.60 eV."]}, "run_times": {"this_property": ["Our DFT code, r²SCAN single point with density of states (10 atoms, 7×7×7 k-mesh, 2,028-point k-mesh for the density of states, spin-polarised): 2.4 min on 16 vCPUs (AMD EPYC)."]}}